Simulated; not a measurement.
{"material": "amorphous Si₄₀N₃₅H₂₅ at 2.355 g/cm³", "nominal_atomic_percent": {"H": 25.0, "N": 35.0, "Si": 40.0}, "how_its_cells_were_made": "Learned potentials (NEPs) cooled 6 melts of about 120 atoms (starting temperature 3500 to 4000 K) at 7.7 to 33 K/ps, at the stated density. Of several coolings of each, the amorphous one of lowest energy was annealed by the learned potential PET-MAD. The amorphous ones were 1 from NEP89 and 5 from the NEP fitted to PBEsol. VASP, in r²SCAN+rVV10 without spin, then relaxed each glass's atoms at 0 K. Springs hindered gas molecules from forming while it was hot. The density is an input. So fast a quench leaves far more dangling bonds than a real film has, and the composition may really crystallise or unmix.", "cells": 6, "density": {"method": "It's an input.", "g_per_cm3": 2.35}, "pressure": {"method": "The static pressure at that density, in r²SCAN+rVV10 by our DFT code.", "known_error": "It was within 1.5 GPa of VASP's in 19 films. It depends on the quench, and isn't a prediction of a deposited film's stress.", "gpa": -1.3}, "thermal_conductivity": {"method": "Calculated by the harmonic theory of Allen and Feldman, in r²SCAN+rVV10 without spin, by our plane-wave PAW DFT code. That relaxed each cell's atoms again at its volume, to 0.003 eV/Å, and found its force constants by perturbation theory, at 500 eV and the k-point (¼, ¼, ¼). They were interpolated to 4×4×4 wavevectors, with the long-ranged forces of the Born charges. A mode's diffusivity sums its couplings to the others by the heat flux, and we gave that sum's delta function a Gaussian's standard deviation of 1.6 to 1.7 meV, which is four spacings of the lower half of the modes. The modes have Bose–Einstein statistics, and the structure is frozen at every temperature. Anharmonicity, the long free paths of sound waves, any electrons' heat and a film's interfaces are left out.", "known_error": "It failed its check, and can read far too low. For 17 films of silicon nitride, silicon and carbon at room temperature, it gave a median 0.7 of the measured value, and 0.4 to 1.0 for eight in ten. It told them apart no better than one constant does. Hydrogenated silicon came out at a third of the measured value, and a bulk diamond-like carbon at under a tenth. Three carbon films read 0.8 to 1.5 at room temperature, and 0.4 to 0.9 at 100 K.", "numerical_tests": "In tests on ten networks' cells, more k-points moved the value at 300 K by 1% or less, and the Born charges' forces by up to 3%. Twice the atoms raised silicon's by 11%. VASP's force constants, with our own sum, agreed within about 1% in one cell.", "cautions": ["Some of these results are doubtful; see the notes after them."], "at_300_k_w_per_m_k": 0.853, "its_standard_error_over_the_cells": 0.02, "by_cell_at_300_k_w_per_m_k": {"1": 0.874, "2": 0.863, "3": 0.904, "4": 0.866, "5": 0.762, "6": 0.846}, "thermal_diffusivity_at_300_k_mm2_per_s": 0.457, "by_temperature_w_per_m_k": {"100 K": 0.36, "150 K": 0.541, "200 K": 0.676, "250 K": 0.776, "300 K": 0.853, "400 K": 0.957, "500 K": 1.02, "600 K": 1.06}, "notes_on_the_results": {"cautions": ["In cells 2, 3 and 4, halving or doubling the Gaussian changes the value at 100 K by 11 to 14%."]}}, "minimum_thermal_conductivity": {"method": "Cahill and Pohl's formula, for comparison, with the speeds of sound from Voigt's averages of VASP's r²SCAN+rVV10 elastic constants. For those a learned potential proposed how the ions follow a strain.", "known_error": "For 17 films, the value at 300 K was a median 0.75 of the measured one, and 0.55 to 1.5 for eight in ten. It told them apart no better than one constant does.", "longitudinal_and_transverse_speeds_km_per_s": [8.06, 4.72], "at_300_k_w_per_m_k": 1.4, "at_high_temperature_w_per_m_k": 1.9}, "thermodynamics": {"method": "Our harmonic sums over the same r²SCAN+rVV10 modes of our DFT code, at constant volume.", "known_error": "They weren't checked against measurements. They leave out anharmonicity, expansion, the glass transition and the configurational entropy.", "heat_capacity_j_per_g_k": {"100 K": 0.212, "150 K": 0.378, "200 K": 0.534, "250 K": 0.673, "300 K": 0.793, "400 K": 0.975, "500 K": 1.1, "600 K": 1.18}, "vibrational_entropy_at_300_k_j_per_k_and_mole_of_atoms": 10.2, "zero_point_energy_mev_per_atom": 133.0}, "vibrations": {"method": "Our sums over the same harmonic r²SCAN+rVV10 modes and Allen–Feldman diffusivities of our DFT code, with the cells pooled. A participation ratio is 1 where all atoms share a mode's energy equally.", "known_error": "They weren't checked against measurements. In four cells of various glasses, VASP's wavenumbers agreed within about 5 cm⁻¹ (root mean square). So small a cell describes the lowest band poorly, and overstates a localised mode's participation ratio.", "columns": ["per cent of the modes", "their mean diffusivity in mm²/s", "per cent of the conductivity at 300 K", "their mean participation ratio at Γ", "per cent of the infrared intensity at Γ, by the Born charges of every cell"], "by_wavenumber_per_cm": {"0 to 200": [9.6, 0.879, 34.5, 0.3, 0.4], "200 to 400": [22.2, 0.525, 41.3, 0.39, 2.9], "400 to 600": [17.4, 0.315, 14.9, 0.33, 8.3], "600 to 800": [15.9, 0.147, 4.2, 0.2, 30.1], "800 to 1000": [21.2, 0.193, 4.5, 0.23, 45.3], "1000 to 1200": [5.2, 0.152, 0.6, 0.12, 5.6], "1200 to 1400": [0.2, 0.053, 0.0, 0.01, 0.9], "2000 to 2200": [2.0, 0.005, 0.0, 0.01, 2.1], "2200 to 2400": [5.9, 0.006, 0.0, 0.02, 4.0], "2400 to 2600": [0.1, 0.0, 0.0, 0.01, 0.0], "3400 to 3600": [0.2, 0.0, 0.0, 0.01, 0.1]}}, "dielectric_response": {"method": "Perturbation theory in r²SCAN+rVV10 by our DFT code, on a shifted 2×2×2 mesh, with the ions' part from the harmonic modes at Γ. One soft mode can dominate that part in a cell, so these are medians over every cell.", "known_error": "These weren't checked against measurements, and defect levels in a quenched cell's gap can inflate them. In 16 cells the electronic constant was a median 7% above that of a method in VASP, and the static one 11%.", "electronic_dielectric_constant": 4.73, "static_dielectric_constant": 8.03, "mean_born_charges_e": {"H": -0.46, "N": -2.57, "Si": 2.52}}, "run_times": ["r²SCAN+rVV10 relaxation, perturbation theory with a field and Allen–Feldman sums in our DFT code, 6 runs (120 atoms): 724 to 966 s each on 16 vCPUs (AMD EPYC)."]}